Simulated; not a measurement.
{"material": "amorphous SiO₂/largely crystalline HfO₂ with an oxide layer of U, at 10.9×10¹⁴ cations/cm²", "family": "thinner and thicker dipole layers between amorphous silica and largely crystalline hafnia", "design": {"dopant": "U", "codopant": null, "share": 50, "cations": 12}, "added_cations_1e14_per_cm2": {"U": 10.88}, "method": "Learned potentials made this structure. NEP89 quenched the two films, and PET-MAD relaxed them, and then, with every mass set to 25 u, melted the middle of the stack at 5000 K, held it at 3200 K for 4.5 ps, cooled it to 1400 K in 9 ps and then to 100 K, and relaxed it. r²SCAN at 500 eV (PAW, Γ point, dipole correction) then relaxed it for up to 12 steps, towards 0.12 eV/Å. Atoms tagged 0 stayed where the potentials put them, and those tagged 2 moved as one body. The undoped stacks' and crystalline oxides' values were calculated beforehand in the DFT code, with the same PAW files. A threshold shift is the vacuum step of a blank, which is the same stack with a layer of HfO₂, less this stack's. The blank's layer has as many cations as this one. What HSE06 adds to the blank is taken from a blank with eight. No cell was tested for whether bonds still join the silica to the hafnia.", "check_against_measurements": "At this dose the method failed its check. With La, Al and Y, mean shifts from the blank were 0.37 V off, where predicting no shift gives 0.29, though the three came out in the measured order. From the stack with no layer, which wasn't the check's zero, they were 0.20 V off. The measured values were interpolated or scaled from other doses, and the other elements and quantities are unchecked at this one. No measured shift was compared for U.", "limits": "There is no silicon channel, gate metal or fixed charge, and the layer was put at the interface by hand. The potentials have no explicit long-range electrostatics. PET-MAD's energies favour large dipoles more than r²SCAN's do, so it probably exaggerates differences between layers. The slab's free faces can set its gap. The melt's height is fixed by an assumed volume for each oxide, which the added thickness mostly repeats.", "note": "This is one small glass. Its step scatters from glass to glass by 0.6 to 1.2 V, depending on the layer, so only the mean of many is a prediction. A state's shares are as the DFT code divides it among the atoms, and another division would give other shares.", "zero_of_the_shifts": "The blank only adds HfO₂ to HfO₂, which should shift nothing, yet its vacuum step lies 0.41 ± 0.05 V from that of the stack with no layer, for an unknown cause. So the zero of these shifts is unsure by about that much, and those from the blank were mostly more negative than the measured ones. This layer's mean shift is negative from the blank and positive from the stack with no layer, so the calculation doesn't show which way it moves a threshold.", "threshold_shift_of_all_cells_V": {"mean": -0.301, "standard_error": 0.068, "cells": 117, "mean_from_the_stack_with_no_layer": 0.096}, "r2SCAN": {"vacuum_step_hafnia_less_silica_eV": -0.35, "slab_gap_eV": 0.955, "highest_filled_state_shares": {"O": 0.96, "Si": 0.0, "Hf": 0.04, "U": 0.0}, "lowest_empty_state_shares": {"O": 0.12, "Si": 0.0, "Hf": 0.0, "U": 0.88}, "threshold_shift_V": -0.762, "largest_force_left_eV_per_angstrom": 0.094, "dopants": {"U": {"effective_coordination_number": 3.73, "oxygen_bond_angstrom": 1.961, "share_of_its_oxygens_on_Si": 0.14, "share_of_its_oxygens_on_Hf": 0.43}}, "Si_O_Si_bridges": 43, "oxygens_on_one_Si": 10, "O_O_bonds": 0}, "structure_from_the_learned_potentials": {"cell_angstrom": [10.5, 10.5, 33.0], "elements": "O O O Si O Si Si Si O O O O O O Si O Si Si O O O O O O Si O Si O O Si Si Si O Si O O O Si Si O O O O O O O O Si O O O Si O Si O O O O O O Si O Si O Si O Si O Si O Si O O O O O O O Hf O O O O O O Hf Hf Hf O Hf O Hf O O Hf O O O O O O O O O O Hf O O Hf O O O O Hf O Hf Hf O O O O Hf O Hf O O Hf O O O Hf Hf O O Hf Hf Hf Hf O Hf Hf O O Hf O U O O O O O O O O O O O O O O U U U O O U O O U O O O O U O O O O O U O O U U O O O O U O U O", "tags": "101000111111111001111000110001010101111100111011101011100000001001110000112112112122122211111222121211211222112211112222212112211111212222212221111111111111111111111111111111111111111111111111", "positions_angstrom": [[6.352, 7.176, 11.834], [4.009, 0.845, 6.095], [5.795, 9.239, 17.913], [4.506, 9.771, 6.21], [3.148, 3.468, 6.562], [2.521, 4.906, 7.159], [3.151, 4.892, 10.098], [9.215, 2.932, 9.558], [6.407, 4.825, 21.35], [9.402, 5.282, 11.003], [3.758, 2.417, 15.172], [9.945, 0.651, 11.981], [1.604, 5.233, 10.498], [7.03, 7.246, 19.351], [5.946, 1.232, 12.211], [4.399, 2.02, 8.455], [7.486, 9.611, 6.401], [4.126, 2.008, 10.042], [5.529, 1.992, 10.83], [3.31, 0.655, 10.448], [4.844, 0.05, 12.498], [7.993, 0.663, 6.26], [10.472, 0.589, 6.644], [8.596, 8.468, 5.987], [10.164, 9.035, 13.928], [6.837, 5.356, 10.039], [9.773, 7.464, 6.543], [3.448, 8.718, 5.499], [9.188, 4.302, 8.672], [4.172, 9.959, 11.146], [3.411, 1.947, 7.157], [7.879, 4.663, 11.047], [0.634, 7.739, 5.653], [3.332, 5.862, 13.708], [2.069, 1.305, 7.816], [3.201, 8.706, 11.438], [0.986, 8.832, 13.002], [8.722, 10.112, 11.775], [0.328, 4.462, 11.128], [8.052, 3.093, 10.664], [2.666, 6.396, 6.451], [0.243, 10.16, 9.04], [8.94, 9.136, 10.435], [3.306, 3.33, 10.451], [0.473, 4.147, 12.708], [9.349, 5.873, 6.47], [5.475, 9.688, 10.181], [1.804, 8.005, 11.884], [0.839, 7.946, 10.548], [8.902, 1.745, 8.538], [7.36, 0.486, 11.952], [9.834, 4.478, 7.184], [4.289, 5.825, 10.784], [4.707, 3.311, 14.203], [0.139, 3.015, 10.349], [1.863, 9.152, 7.339], [10.144, 7.732, 8.12], [6.03, 9.548, 5.628], [9.42, 3.087, 6.378], [0.948, 4.583, 7.333], [9.185, 1.55, 6.938], [3.348, 5.159, 8.516], [5.758, 6.498, 10.476], [7.209, 9.273, 7.964], [2.166, 7.961, 6.224], [5.741, 2.348, 13.378], [10.262, 8.682, 9.536], [7.193, 4.772, 12.519], [1.078, 0.036, 7.7], [4.611, 9.432, 7.808], [5.838, 8.989, 8.762], [5.655, 7.423, 9.15], [9.371, 2.294, 21.005], [1.768, 5.942, 18.226], [1.954, 4.214, 27.449], [4.121, 3.216, 21.45], [7.273, 5.586, 17.286], [4.393, 0.705, 27.499], [5.264, 9.36, 23.01], [6.88, 7.619, 15.303], [1.989, 2.468, 25.492], [4.715, 6.774, 17.079], [1.953, 0.714, 27.445], [7.206, 7.709, 27.45], [8.76, 8.875, 21.03], [5.83, 4.208, 25.976], [0.582, 4.211, 25.973], [8.499, 5.958, 27.073], [5.952, 4.222, 23.877], [8.275, 4.093, 20.752], [3.372, 9.138, 23.377], [7.328, 5.578, 23.183], [0.484, 7.349, 20.611], [4.396, 4.207, 27.5], [5.83, 0.707, 25.977], [9.643, 0.71, 27.501], [1.067, 7.644, 23.761], [1.991, 9.459, 25.491], [10.027, 0.108, 18.984], [9.646, 4.209, 27.499], [5.085, 3.822, 17.754], [0.78, 9.78, 21.744], [9.962, 2.462, 25.683], [1.196, 1.919, 21.85], [0.625, 3.81, 23.69], [8.497, 9.457, 27.075], [9.967, 9.462, 25.686], [4.714, 2.457, 25.686], [9.932, 2.352, 23.087], [3.263, 7.054, 21.831], [7.24, 5.96, 25.49], [9.965, 5.96, 25.68], [8.725, 7.572, 23.539], [9.127, 7.124, 19.899], [0.439, 0.717, 23.907], [5.258, 3.804, 19.903], [8.496, 2.459, 27.076], [4.715, 9.456, 25.683], [7.242, 9.454, 25.492], [7.205, 4.211, 27.446], [1.955, 7.708, 27.443], [0.78, 1.238, 19.938], [1.991, 5.956, 25.487], [3.222, 6.863, 23.729], [3.527, 8.587, 19.464], [4.716, 5.957, 25.683], [0.579, 0.713, 25.976], [9.118, 7.918, 18.036], [5.715, 0.644, 23.773], [3.356, 4.952, 23.51], [2.274, 0.308, 22.999], [5.274, 2.531, 23.018], [9.647, 7.707, 27.496], [8.493, 3.931, 22.953], [0.582, 7.708, 25.971], [5.834, 7.706, 25.976], [3.246, 5.956, 27.072], [3.245, 2.459, 27.075], [4.395, 7.706, 27.5], [2.325, 3.662, 22.492], [3.247, 9.456, 27.074], [7.239, 2.458, 25.493], [7.202, 0.708, 27.446], [2.318, 6.438, 20.24], [8.546, 0.452, 22.685], [4.306, 10.272, 19.498], [8.227, 9.84, 16.654], [5.518, 7.479, 23.747], [0.891, 1.734, 16.29], [6.875, 2.038, 16.344], [5.582, 4.378, 15.109], [0.686, 2.981, 18.992], [3.339, 1.919, 23.404], [5.944, 9.662, 21.181], [0.483, 4.012, 15.247], [10.148, 8.017, 15.189], [3.408, 0.197, 21.307], [8.506, 6.074, 21.547], [7.33, 0.482, 19.216], [9.421, 5.144, 19.375], [7.093, 3.734, 16.813], [6.866, 7.747, 17.501], [10.074, 8.554, 22.664], [8.192, 5.164, 14.918], [9.19, 3.328, 17.161], [10.314, 5.564, 14.459], [10.184, 5.889, 16.652], [1.687, 4.781, 21.012], [10.002, 9.65, 16.934], [8.792, 9.065, 13.042], [3.746, 4.312, 13.285], [10.262, 10.465, 14.711], [2.594, 5.807, 15.163], [7.823, 0.462, 20.922], [1.816, 1.478, 13.484], [4.009, 5.351, 19.436], [2.333, 0.828, 18.785], [4.734, 6.665, 13.828], [4.896, 1.549, 19.398], [6.823, 6.313, 13.794], [1.341, 9.599, 16.963], [9.414, 6.564, 13.224], [0.235, 4.427, 17.757], [3.619, 5.264, 17.161], [2.507, 3.703, 17.183], [8.936, 2.496, 13.936], [2.23, 6.61, 12.696], [7.18, 3.516, 19.179], [2.632, 1.249, 16.568], [6.614, 2.155, 21.535], [0.097, 1.936, 13.62], [4.123, 0.316, 16.911]]}, "structure_after_r2SCAN": {"cell_angstrom": [10.5, 10.5, 33.0], "elements": "O O O Si O Si Si Si O O O O O O Si O Si Si O O O O O O Si O Si O O Si Si Si O Si O O O Si Si O O O O O O O O Si O O O Si O Si O O O O O O Si O Si O Si O Si O Si O Si O O O O O O O Hf O O O O O O Hf Hf Hf O Hf O Hf O O Hf O O O O O O O O O O Hf O O Hf O O O O Hf O Hf Hf O O O O Hf O Hf O O Hf O O O Hf Hf O O Hf Hf Hf Hf O Hf Hf O O Hf O U O O O O O O O O O O O O O O U U U O O U O O U O O O O U O O O O O U O O U U O O O O U O U O", "tags": "101000111111111001111000110001010101111100111011101011100000001001110000112112112122122211111222121211211222112211112222212112211111212222212221111111111111111111111111111111111111111111111111", "positions_angstrom": [[6.448, 7.153, 11.792], [4.009, 0.845, 6.095], [5.997, 9.314, 17.92], [4.506, 9.771, 6.21], [3.148, 3.468, 6.562], [2.521, 4.906, 7.159], [3.178, 4.9, 10.099], [9.243, 2.929, 9.552], [6.581, 4.921, 21.301], [9.44, 5.282, 10.995], [3.984, 2.615, 15.161], [10.036, 0.671, 12.056], [1.639, 5.24, 10.513], [7.216, 7.399, 19.301], [6.04, 1.251, 12.177], [4.399, 2.02, 8.455], [7.486, 9.611, 6.401], [4.163, 2.021, 10.043], [5.589, 1.989, 10.794], [3.348, 0.68, 10.482], [4.927, 0.083, 12.497], [7.993, 0.663, 6.26], [10.472, 0.589, 6.644], [8.596, 8.468, 5.987], [10.261, 9.039, 13.932], [6.859, 5.327, 10.018], [9.773, 7.464, 6.543], [3.448, 8.718, 5.499], [9.188, 4.302, 8.672], [4.233, 9.989, 11.154], [3.411, 1.947, 7.157], [7.923, 4.664, 11.023], [0.634, 7.739, 5.653], [3.468, 5.945, 13.678], [2.069, 1.305, 7.816], [3.277, 8.728, 11.437], [1.065, 8.864, 12.98], [8.818, 10.128, 11.81], [0.362, 4.461, 11.133], [8.09, 3.091, 10.671], [2.666, 6.396, 6.451], [0.243, 10.16, 9.04], [9.011, 9.129, 10.484], [3.356, 3.345, 10.471], [0.536, 4.164, 12.715], [9.349, 5.873, 6.47], [5.515, 9.705, 10.175], [1.877, 8.033, 11.862], [0.919, 7.955, 10.522], [8.902, 1.745, 8.538], [7.444, 0.489, 11.933], [9.834, 4.478, 7.184], [4.323, 5.834, 10.776], [4.917, 3.437, 14.124], [0.173, 3.03, 10.329], [1.863, 9.152, 7.339], [10.144, 7.732, 8.12], [6.03, 9.548, 5.628], [9.42, 3.087, 6.378], [0.948, 4.583, 7.333], [9.185, 1.55, 6.938], [3.348, 5.159, 8.516], [5.793, 6.48, 10.45], [7.209, 9.273, 7.964], [2.166, 7.961, 6.224], [5.872, 2.399, 13.314], [10.297, 8.676, 9.541], [7.273, 4.793, 12.518], [1.078, 0.036, 7.7], [4.611, 9.432, 7.808], [5.838, 8.989, 8.762], [5.655, 7.423, 9.15], [9.576, 2.341, 20.982], [1.951, 6.045, 18.198], [2.318, 4.283, 27.362], [4.38, 3.325, 21.398], [7.494, 5.745, 17.261], [4.757, 0.774, 27.412], [5.766, 9.474, 23.039], [7.046, 7.66, 15.224], [2.353, 2.536, 25.406], [4.911, 6.894, 17.04], [2.317, 0.783, 27.359], [7.57, 7.777, 27.363], [8.914, 8.906, 20.999], [6.195, 4.277, 25.889], [0.946, 4.28, 25.887], [8.863, 6.026, 26.987], [6.23, 4.318, 23.8], [8.462, 4.128, 20.764], [3.852, 9.393, 23.122], [7.506, 5.75, 23.147], [0.638, 7.453, 20.679], [4.76, 4.276, 27.413], [6.194, 0.775, 25.89], [10.008, 0.779, 27.415], [1.397, 7.807, 23.642], [2.355, 9.528, 25.405], [10.331, 0.159, 19.013], [10.01, 4.278, 27.412], [5.265, 3.99, 17.666], [0.897, 9.966, 21.612], [10.326, 2.531, 25.597], [1.382, 2.135, 21.842], [0.913, 3.939, 23.671], [8.861, 9.526, 26.988], [10.331, 9.531, 25.599], [5.078, 2.526, 25.599], [10.196, 2.491, 23.09], [3.492, 7.231, 21.703], [7.605, 6.028, 25.404], [10.329, 6.028, 25.593], [9.06, 7.706, 23.511], [9.318, 7.156, 19.879], [0.757, 0.761, 23.816], [5.458, 3.968, 19.861], [8.86, 2.528, 26.99], [5.08, 9.525, 25.597], [7.606, 9.522, 25.406], [7.569, 4.28, 27.36], [2.319, 7.776, 27.356], [1.209, 1.216, 19.958], [2.356, 6.024, 25.4], [3.45, 7.032, 23.6], [3.697, 8.859, 19.28], [5.08, 6.026, 25.596], [0.944, 0.781, 25.889], [9.34, 7.963, 17.995], [6.113, 0.799, 23.723], [3.643, 5.147, 23.371], [2.542, 0.431, 22.834], [5.616, 2.631, 22.928], [10.011, 7.776, 27.409], [8.753, 4.026, 22.895], [0.946, 7.777, 25.884], [6.198, 7.775, 25.89], [3.61, 6.025, 26.985], [3.61, 2.527, 26.988], [4.76, 7.775, 27.413], [2.606, 3.766, 22.478], [3.611, 9.524, 26.987], [7.603, 2.526, 25.407], [7.566, 0.776, 27.36], [2.444, 6.521, 20.227], [8.818, 0.422, 22.608], [4.494, 10.487, 19.317], [8.388, 9.861, 16.672], [6.0, 7.506, 23.608], [0.987, 1.75, 16.254], [6.978, 2.163, 16.339], [5.852, 4.508, 14.961], [0.897, 3.016, 19.037], [3.675, 1.951, 23.255], [6.062, 9.992, 21.16], [0.581, 4.034, 15.232], [10.3, 8.001, 15.182], [3.05, 0.498, 20.854], [8.652, 6.148, 21.496], [7.569, 0.656, 19.139], [9.665, 5.173, 19.376], [7.29, 3.841, 16.814], [7.068, 7.841, 17.438], [10.296, 8.757, 22.62], [8.39, 5.26, 14.892], [9.333, 3.29, 17.186], [10.469, 5.663, 14.484], [10.356, 5.862, 16.68], [1.911, 4.876, 21.01], [10.186, 9.731, 16.973], [8.87, 9.082, 13.082], [3.919, 4.415, 13.234], [10.371, 10.449, 14.746], [2.743, 5.863, 15.137], [8.135, 0.564, 20.82], [1.951, 1.49, 13.708], [4.173, 5.489, 19.373], [2.591, 1.048, 18.464], [4.866, 6.766, 13.807], [5.094, 1.733, 19.315], [6.941, 6.357, 13.755], [1.518, 9.621, 16.934], [9.587, 6.601, 13.175], [0.43, 4.368, 17.754], [3.756, 5.4, 17.169], [2.653, 3.795, 17.17], [9.023, 2.475, 13.978], [2.334, 6.654, 12.683], [7.358, 3.669, 19.102], [2.798, 1.314, 16.343], [6.936, 2.313, 21.425], [0.203, 1.97, 13.716], [4.33, 0.429, 16.72]]}, "run_times": ["melt and quench of 2 cells with the learned potential PET-MAD, 64 runs (192 atoms): 3,184 to 7,906 s each on 4 vCPUs (AMD EPYC, Intel Xeon).", "r²SCAN relaxation, 128 runs (192 atoms): 1,016 to 10,690 s each on 16 vCPUs (AMD EPYC, Intel Xeon).", "HSE06 single point, 4 runs (192 atoms): 844 to 1,442 s each on 16 vCPUs (AMD EPYC)."]}